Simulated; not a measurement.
{"material": "amorphous Si₅₁Ta₃₂Al₁₇ oxide", "family": "silicate, aluminate and oxynitride glasses", "design": {"Al": 17, "Mg": 0, "Sr": 0, "La": 0, "Y": 0, "Sc": 0, "Ta": 32, "Ti": 0, "nitrogen": 0}, "nominal_atomic_percent": {"Si": 16.59, "Ta": 10.41, "Al": 5.53, "O": 67.48}, "method": "A learned potential (a NEP fitted to r²SCAN) cooled 16 melts of about 402 atoms from 3678 K at 7 K/ps in LAMMPS. Anions were kept from pairing in the melts, and any percentage of N in the name is of the anions. The densities and neighbours are the potential's, at 300 K, over the 16 that stayed amorphous. The mean coordination counts the anions around a cation, which lie within 2.4 Å of Al, 2.1 Å of Si and 2.6 Å of Ta. The neighbours are counted in the same way. The rest are means over small cells, which the potential quenched faster. r²SCAN in the DFT code relaxed the atoms without spin, in a cell whose volume the potential had set, and HSE06 was run on the result. A gap lies between a cell's highest filled and lowest empty levels at Γ, so tail and defect states count. The formation energy is from the elements' crystals and O₂ and N₂ molecules, with no correction. The quench is many orders of magnitude faster than any real melt's, and the glass has no hydrogen or pores, so a deposited film may be denser or lighter. This composition may crystallise or unmix when it is really melted.", "check_against_measurements": {"summary": "This method's density was compared with 56 measurements on bulk silicate, aluminate and oxynitride glasses, of which 23 were new after the potential's last refit. It was 4% low on average and 11% low at worst, in the only glass with Ta, and a change between two glasses was off by 3.7% (root mean square). Only one glass had Ti, and every one with nitrogen also had Mg, Sr, Sc, Y or La. The number density is the same quantity over the known mean mass, so it has the same errors. No deposited film was compared, and nor was any gap, formation energy or coordination number.", "properties": {"density": {"bar": "met", "least_change_taken_as_resolved": "8%"}, "number density": {"bar": "met", "least_change_taken_as_resolved": "8%"}}}, "density_g_per_cm3": {"mean": 3.815, "standard_error": 0.022}, "atoms_per_nm3": {"mean": 64.191, "standard_error": 0.359}, "mean_coordination": {"mean": 4.365, "standard_error": 0.008}, "formation_energy_ev_per_atom": {"mean": -2.938, "standard_error": 0.005}, "r2scan_gap_ev": {"mean": 3.867, "standard_error": 0.178}, "hse06_gap_ev": {"mean": 5.005, "standard_error": 0.181}, "each_glass_density_g_per_cm3": [3.873, 3.765, 3.804, 3.788, 3.738, 3.872, 3.757, 3.758, 4.03, 3.863, 3.839, 3.821, 3.666, 3.812, 3.718, 3.929], "neighbours": {"Al": {"O": {"number": 4.11, "distance_angstrom": 1.779}}, "Si": {"O": {"number": 4.002, "distance_angstrom": 1.626}}, "Ta": {"O": {"number": 5.078, "distance_angstrom": 1.955}}}, "small_cells": {"asked": 6, "relaxed": 6, "with_hse06": 6, "whose_relaxation_ended_early": 0, "with_crystalline_order": 0}, "run_times": ["a learned potential's quench at 7 K/ps in LAMMPS, 4 melts to a run, 4 runs (400 to 403 atoms): 3,708 to 4,207 s each on 4 vCPUs (AMD EPYC).", "a learned potential's quench of 6 small cells in LAMMPS (77 atoms): 247 s on 4 vCPUs (AMD EPYC).", "r²SCAN relaxation, 6 runs (77 to 83 atoms): 45 to 110 s each on 16 vCPUs (Intel Xeon).", "r²SCAN single point, 6 runs (77 to 83 atoms): 6 to 15 s each on 16 vCPUs (Intel Xeon).", "HSE06 single point, 6 runs (77 to 83 atoms): 18 to 31 s each on 16 vCPUs (Intel Xeon)."]}